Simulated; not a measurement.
{"formula": "RbNbO(SO4)2", "space_group": "Pnma", "property": "effective masses", "method": {"name": "r²SCAN without spin–orbit coupling or phonons, as the bare bands' conductivity masses, averaged over each edge's carriers at 300 K", "program": "The DFT code and BoltzTraP2 26.3.1", "known_error": "We have no test on bands as narrow as its holes', whose masses depend strongly on the functional, and whose real carriers often hop as small polarons, while in our tests the electrons' masses of 12 semiconductors were 8% off HSE06's."}, "notes": ["A carrier's mass is the harmonic mean over directions.", "The distance to the next band is the least at one k-point, among the states within 0.1 eV of the edge.", "A density-of-states mass gives the effective density of states at 300 K, and can lie under the conductivity mass where a band isn't parabolic.", "Values are capped at 50 mₑ. A heavier mass is only rough, and the interpolation's noise can make it far too light.", "Coordinates of k are in the reciprocal axes of the conventional cell.", "The remaining notes are on the crystal's structure and ground state.", "In a wide-gap oxide of Ti, V, Nb, Ta, Mo or W, the gap in r²SCAN is typically 0 to 15% below the measured edge of absorption, by our tests."], "structure": {"cell": {"a": 17.075, "b": 5.207, "c": 8.861}, "sites": [["Rb", "4c", 0.0632, 0.25, 0.1612], ["Nb", "4c", 0.3095, 0.25, 0.0735], ["S", "4c", 0.0666, 0.25, 0.626], ["S", "4c", 0.3072, 0.25, 0.4734], ["O", "4c", 0.0074, 0.25, 0.7417], ["O", "4c", 0.0417, 0.25, 0.4716], ["O", "4c", 0.2684, 0.25, 0.3266], ["O", "4c", 0.338, 0.25, 0.8907], ["O", "4c", 0.3915, 0.25, 0.4709], ["O", "8d", 0.1209, 0.0227, 0.6563], ["O", "8d", 0.2205, 0.5189, 0.0616]], "relaxed_in": "r²SCAN", "starting_structure": "a calculated one from the Materials Project"}, "values": {"electron_mass_mₑ": 1.8, "electron_masses_by_direction_mₑ": {"along b": 0.6, "along a": "over 50", "along c": "over 50"}, "electron_density_of_states_mass_mₑ": 8.9, "effective_density_of_conduction_states_at_300_K_per_cm3": 6.7e+20, "conduction_bottom_at": "Γ", "distance_to_the_next_conduction_band_eV": 0.0, "hole_mass_mₑ": 32, "hole_masses_by_direction_mₑ": {"along b": 13, "along c": "over 50", "along a": "over 50"}, "hole_density_of_states_mass_mₑ": 19, "effective_density_of_valence_states_at_300_K_per_cm3": 2e+21, "valence_top_at": "near k = (0, 0.17, 0)", "distance_to_the_next_valence_band_eV": 0.0}, "ground_state": {"method": "r²SCAN", "program": "dft", "energy_above_hull_meV_per_atom": 0, "magnetic_order": "none"}, "notes_on_the_results": {"notes": ["Electrons, whose edge lies at Γ: 0.60 mₑ along b, 310 along a and 2000 along c, with a harmonic mean of 1.81. Their density-of-states mass, with all bands and valleys, is 8.92 mₑ. At the edge's own wavevector, the next band lies 0.01 eV higher. Among the states within 0.1 eV of the edge, that vertical distance falls to zero.", "The valence band comes within 0.02 eV of its top at Γ too.", "Holes, whose edge lies at a point near k = (0, 0.17, 0): 12.8 mₑ along b, 63 along c and 1600 along a, with a harmonic mean of 31.8. Their band comes within 0.02 eV of that edge at Γ, where the gap counts as direct. Their density-of-states mass, with all bands and valleys, is 18.8 mₑ. Two bands meet at the edge, to within 5 meV."]}, "run_times": {"this_property": ["r²SCAN single point with band energies, 5 runs (52 atoms, 12 k-points): from 20 s (bands at 22 k-points) to 2.2 min (bands at 320 k-points) on 16 vCPUs (AMD EPYC), summing to 7.0 min.", "BoltzTraP2, band interpolation and Boltzmann transport (52 atoms, 18 bands, 258 irreducible k-points): 5 s on 4 vCPUs (AMD EPYC).", "Together these used 1.9 vCPU-hours."]}}